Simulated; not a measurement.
{"fragment": "C2H4", "formula": "C2H4", "face": "Ti₅Si₃(0001)", "about": "Part of a network of reactions for the thermal atomic layer deposition of Ti5Si3 on itself. The slab was cut from the crystal at rev-vdW-DF2's lattice (a = 7.444, c = 5.105 Å), and is 7.7 Å thick, with its lowest 53% of atoms held and Si and Ti outermost. In rev-vdW-DF2 it had the lowest surface energy of 13 endings of 3 low-index faces that aren't polar, each in its smallest cell, at chemical potentials midway between those of the film's equilibria with its two neighbouring solids. It's a magnet in rev-vdW-DF2, with up to 0.3 μB on an atom, and the learned potentials that proposed its structures take no spin. In rev-vdW-DF2's tests of this slab with Cl, CO and an adatom, a finer k-mesh than the energies' moved an energy of adsorption by up to 0.005 eV (0.2%), and more held layers by 0.08 eV (3.8%), where the percentages are of those energies' mean size. The moments lie in the slab's held underside, and the calculated crystal has none. They vary by a few μB a cell with the method and the k-mesh, at little cost in energy. r²SCAN+rVV10 would make the clean slab a stronger magnet, and 10 meV an atom lower than without spin, but that state isn't used.", "method": "Plane-wave PAW DFT. rev-vdW-DF2 made the structures and vibrations, from starts that learned potentials proposed, and r²SCAN+rVV10, optB88-vdW and RPBE are single points on those structures. optB88-vdW is close kin to rev-vdW-DF2, so their agreement shows little, and RPBE has no dispersion, so it binds large fragments too weakly. A star marks what is adsorbed. Each fragment is alone in its cell on a clean face, where a film that grows is crowded and rough. Energies are electronic, with no zero-point energy unless they say so. The slab is Ti54Si36, with its lowest 48 atoms held, in a cell of 1.44 nm² by 22.5 Å, with a dipole correction. Its k-mesh is 2×2 shifted for structures and 3×3 shifted for energies, which are extrapolated from a Gaussian smearing of 0.2 eV. Each energy had a search for lower electronic states. rev-vdW-DF2's also tested for a magnet, and the other methods have spin only where it found one. Free molecules and solids were relaxed in rev-vdW-DF2 too, in cells and meshes of their own, and each method has one cutoff for them and the slab. Atoms count as bonded within 1.22 times the sum of their covalent radii plus 0.1 Å, and hollows of different stacking aren't told apart. Wavenumbers are with the slab held still, so by the reduced mass the stretch of a bond to one of its atoms is too low, by up to about half where that atom is much the lighter.", "search": "The learned potential PET-MAD relaxed 40 starts, which were made by docking it at random sites. It then tried 16 changes to the lowest. Another learned potential relaxed 96 more starts. DFT relaxed 3 of the proposed structures.", "known_errors": ["Against 9 binding energies of H, O and small molecules on Ru, Rh and Ir, derived from measurements, the mean absolute error was 0.33 eV (29% of the mean size) in rev-vdW-DF2, 0.49 (43%) in r²SCAN+rVV10, 0.33 (29%) in optB88-vdW and 0.29 (25%) in RPBE. In rev-vdW-DF2, all of them were too strong. RPBE's error is mostly that of NH₃ and two alkanes, which it binds too weakly or not at all. In rev-vdW-DF2, 7 differences between them of over 0.2 eV (0.61 on average) were 25% off, and 100% had the right sign. So rev-vdW-DF2 missed our pass mark (0.2 eV and 25%, with differences under 50% off and 85% right in sign). Trends between faces are barely tested. No measured case had a halogen, a precursor or a large ligand, or was on Mo or a compound.", "A random 75 early fragments were searched again, about three times as hard and from another seed. In rev-vdW-DF2 that found a state over 0.1 eV lower (3% of a mean formation energy) in 6 of them, by at most 0.8 eV. The larger ones among them had had about 50 to 65 starts on PET-MAD, where later ones have 112."], "adsorption_energy_eV": {"reaction": "C2H4(g) → C2H4*", "rev-vdW-DF2": -1.95, "r²SCAN+rVV10": -2.11, "optB88-vdW": -1.86, "RPBE": -1.07, "range": "1.04 eV, 60% of their mean size (0.25 eV without RPBE)", "signs": "agree"}, "formation_energy_eV": {"reaction": "2 CH4(g) → C2H4* + 2 H2(g)", "rev-vdW-DF2": 0.41, "r²SCAN+rVV10": 0.5, "optB88-vdW": 0.45, "RPBE": 1.36, "range": "0.95 eV, 140% of their mean size (0.09 eV without RPBE)", "signs": "agree"}, "desorption": {"about": "Whole, by detailed balance with an ideal gas, assuming that every collision sticks with no barrier, on 15 sites a nm². It may react sooner. The adsorbate's atoms vibrate harmonically on a rigid slab, with imaginary modes and those under 50 cm⁻¹ raised to that, which understates the entropy of what is loosely bound.", "°C": [200, 300, 400], "rev-vdW-DF2_zero_point_change_on_adsorbing_eV": -0.0, "free_energy_of_adsorption_at_10_Pa_eV": {"rev-vdW-DF2": [-0.73, -0.47, -0.21], "r²SCAN+rVV10": [-0.9, -0.64, -0.38], "optB88-vdW": [-0.65, -0.39, -0.13], "RPBE": [0.15, 0.41, 0.66]}, "log10_rate_constant_per_s": {"rev-vdW-DF2": [-3.6, 0.0, 2.5], "r²SCAN+rVV10": [-5.4, -1.5, 1.2], "optB88-vdW": [-2.7, 0.7, 3.1], "RPBE": [5.8, 7.7, 9.1], "range": [11.2, 9.2, 7.9], "range_without_RPBE": [2.7, 2.2, 1.9]}}, "in_rev-vdW-DF2": {"bonded": "C to 1 Ti; C to 3 Ti; H to 1 Ti (×2)", "bonds_to_the_slab_Å": {"C1–Ti(s)": [2.15], "C4–Ti(s)": [2.32, 2.36, 2.37], "H5–Ti(s)": [2.06], "H6–Ti(s)": [2.06]}, "own_bonds_Å": {"C1–H2": 1.09, "C1–H3": 1.09, "C1–C4": 1.48, "C4–H5": 1.14, "C4–H6": 1.14}, "bader_charge_e": -0.9, "bader_charges_e": {"C1": -0.31, "H2": 0.02, "H3": 0.02, "C4": -0.51, "H5": -0.06, "H6": -0.06}, "work_function_eV": {"clean": 4.54, "with_it": 4.47}, "d_band_centre_of_the_bonded_atoms_when_clean_eV": 0.95, "moment_of_the_cell_μB": {"clean": 2.07, "with_it": 0.3}, "largest_move_of_a_slab_atom_Å": 0.21, "wavenumbers_cm-1": "165 228 296 360 450 494 705 763 946 1034 1113 1192 1299 1390 2546 2592 2998 3072", "poses_and_their_eV_above_it_on_the_structures_mesh": [["C to 1 Ti; C to 3 Ti; H to 1 Ti (×2)", 0.0], ["C to 1 Si and 1 Ti; H to 1 Ti (×2); C to 3 Ti", 0.14], ["C to 2 Ti (×2); H to 1 Ti (×2)", 0.24]], "structure_Å": "C1 0.00 0.00 2.08; H2 -0.20 0.94 2.60; H3 0.72 -0.64 2.60; C4 -1.15 -0.67 1.43; H5 -1.23 -1.75 1.77; H6 -2.13 -0.19 1.77; Ti(s) 0.42 0.24 -0.02; Ti(s) -1.13 -2.39 -0.19; Ti(s) -2.63 0.22 -0.19"}, "doubts": ["Some of these results are doubtful; see the notes after them."], "notes_on_the_results": {"doubts": ["It has no spin in r²SCAN+rVV10, which would make the slab a stronger magnet. Its energy includes rev-vdW-DF2's change with spin less the clean slab's, of -0.02 eV.", "It had the program's warning on its electronic state: unconfirmed state."]}, "run_times": ["a search for a fragment's poses with the learned potential PET-MAD (96 atoms): 253 s on 16 vCPUs (Intel Xeon).", "relaxations with a learned potential, and not DFT (96 atoms): 15 s on one shared H100.", "rev-vdW-DF2 relaxation of a slab, 4 runs (90 to 96 atoms): 336 to 784 s each on 16 vCPUs (AMD EPYC, Intel Xeon).", "rev-vdW-DF2 single point on a slab, with a search for lower electronic states, 5 runs (90 to 96 atoms): 87 to 2,105 s each on 16 vCPUs (AMD EPYC, Intel Xeon).", "r²SCAN+rVV10 single point on a slab, with a search for lower electronic states, 2 runs (90 to 96 atoms): 187 to 462 s each on 16 vCPUs (AMD EPYC, Intel Xeon).", "optB88-vdW single point on a slab, with a search for lower electronic states, 2 runs (90 to 96 atoms): 1,603 to 2,464 s each on 16 vCPUs (AMD EPYC, Intel Xeon).", "RPBE single point on a slab, with a search for lower electronic states, 2 runs (90 to 96 atoms): 799 to 2,465 s each on 16 vCPUs (AMD EPYC, Intel Xeon).", "rev-vdW-DF2 force constants of an adsorbate by finite differences in the DFT code (96 atoms): 1,270 s on 16 vCPUs (AMD EPYC)."]}